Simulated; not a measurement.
{"formula": "HfPdAs2", "space_group": "P4/nmm", "property": "band gap", "method": {"name": "HSE06, without phonons or spin–orbit coupling", "program": "dft", "known_error": "In our tests HSE06 closed several narrow gaps, of up to 0.3 eV, and an optical one of 0.75 eV. A zero can also be false where the real crystal has a lower symmetry."}, "structure": {"origin_choice": 2, "cell": {"a": 3.875, "c": 9.24}, "sites": [["Hf", "2c", 0.25, 0.25, 0.2719], ["Pd", "2a", 0.75, 0.25, 0], ["As", "2b", 0.75, 0.25, 0.5], ["As", "2c", 0.25, 0.25, 0.8119]], "relaxed_in": "r²SCAN", "starting_structure": "a calculated one from the Alexandria database"}, "values": {"band_gap_eV": 0.0}, "ground_state": {"method": "r²SCAN", "program": "dft", "energy_above_hull_meV_per_atom": 96, "band_gap_eV": 0.0, "band_gap_with_spin_orbit_eV": 0.0, "magnetic_order": "none"}, "run_times": {"this_property": ["HSE06 single point with band energies (8 atoms, 147 k-points, bands at 6 k-points): 49 s on 16 vCPUs (Intel Xeon)."]}}